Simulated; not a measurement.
{"formula": "La2Co3PtAs4", "space_group": "P-4m2", "property": "magnetic moments under pressure", "method": {"name": "r²SCAN, from cells of slightly less and more volume with the shape and atoms relaxed, at 0 K", "program": "dft", "known_error": "In our tests of r²SCAN on three strongly magnetic metals, the net moment's fall with pressure was within 12% of the measured one in two of them, but three times too small in YFe₂, and in 29 crystals whose d ln m/d ln V was 1 or more, another meta-GGA found no magnetic order in half, and typically differed by a factor of two in the rest."}, "notes": ["The values leave out spin–orbit coupling.", "The remaining notes are on the crystal's structure and ground state.", "r²SCAN puts the magnetic metals Cr, Fe and Co too low in energy beside many of their compounds, so one that has been made can seem unstable, most of all where that element is among its competing phases.", "r²SCAN can give a metal moments that are too large, or that the real one lacks, and can choose the wrong order."], "values": {"log_moment_slope_with_log_volume": 1.11, "hydrostatic_bulk_modulus_GPa": 127}, "structure": {"cell": {"a": 4.257, "c": 9.613}, "sites": [["La", "2g", 0, 0.5, 0.2577], ["Co", "1a", 0, 0, 0], ["Co", "2g", 0, 0.5, 0.6063], ["Pt", "1b", 0.5, 0.5, 0], ["As", "1c", 0.5, 0.5, 0.5], ["As", "1d", 0, 0, 0.5], ["As", "2g", 0, 0.5, 0.8533]], "relaxed_in": "r²SCAN", "starting_structure": "a calculated one from the Alexandria database"}, "ground_state": {"method": "r²SCAN", "program": "dft", "energy_above_hull_meV_per_atom": 72, "magnetic_order": "antiferromagnetic"}, "notes_on_the_results": {"notes": ["With 2% less and more volume (steps of 0.02 in ln V), and the shape and atoms relaxed, in the same magnetic order, the pressure changes by +2.66 and −2.42 GPa, which is a bulk modulus of 127 GPa. Each 1% of volume changes a by 0.36% and c by 0.28%.", "The integral of the spin density's size, which is 0.21 μB per atom, changes by −2.33% when squeezed and by +2.11% when stretched, so d ln m/d ln V is 1.11."]}, "run_times": {"this_property": ["r²SCAN relaxation in a fixed cell, 5 runs (20 atoms, 256 k-points, spin-polarised): from 69 s (3 steps) to 2.2 min (4 steps) on 16 vCPUs (AMD EPYC), summing to 8.1 min."]}}